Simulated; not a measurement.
{"formula": "K3Sm2AcSe6", "space_group": "C2/m", "property": "band gap", "method": {"name": "HSE06, without phonons or spin–orbit coupling, but for the values that name the coupling", "program": "our DFT code", "known_error": "In our tests on six semiconductors with 4f electrons in the core, HSE06's gap was narrower than the measured one, mostly an edge of absorption, by 0.35 eV on average and by up to 0.6."}, "notes": ["HSE06's band edges were sought on its k-mesh, at points where the ground state's bands lie at or near their edges, and where its own levels pointed to a narrower gap. So a place that symmetry doesn't fix is usually taken from those bands, and is only rough.", "Real 4f levels can lie within the gap, and absorb light below it.", "Coordinates of k are in the reciprocal axes of the conventional cell.", "The remaining notes are on the crystal's structure and ground state.", "Sm is calculated as trivalent, with its 4f electrons held in the core, so their moment and levels are left out. Its PAW file is pslibrary's, regenerated with an added f projector that was set by agreement with VASP.", "Sm's empty 4f level may really lie below the conduction band, and narrow the gap.", "The ground state's values with spin–orbit coupling are our DFT code's without it, plus the changes that VASP finds in r²SCAN, since our DFT code can't add it with our PAW files that hold 4f electrons in the core."], "caution": "The crystal's structure or ground state is in some doubt; see the notes after the results.", "values": {"band_gap_eV": 2.87, "gap_type": "indirect", "valence_top_at": "Γ", "conduction_bottom_at": "zone-boundary point k = (0, 1, 0)", "least_direct_gap_eV": 3.21, "least_direct_gap_at": "near k = (0.03, 0.92, −0.04)", "band_gap_with_spin_orbit_eV": 2.71, "least_direct_gap_with_spin_orbit_eV": 3.15}, "structure": {"cell": {"a": 7.544, "b": 13.07, "c": 7.977, "beta": 108.43}, "sites": [["K", "2a", 0, 0, 0], ["K", "4g", 0, 0.3356, 0], ["Sm", "4h", 0, 0.1669, 0.5], ["Ac", "2d", 0, 0.5, 0.5], ["Se", "4i", 0.2238, 0, 0.7148], ["Se", "8j", 0.2457, 0.3261, 0.7149]], "relaxed_in": "r²SCAN+rVV10", "starting_structure": "a calculated one from the Alexandria database"}, "ground_state": {"method": "r²SCAN+rVV10", "program": "our DFT code", "energy_above_hull_meV_per_atom": 9, "band_gap_eV": 2.4, "band_gap_with_spin_orbit_eV": 2.25, "magnetic_order_without_4f_moments": "none"}, "notes_on_the_results": {"notes": ["The gap with spin–orbit coupling is HSE06's, less the 0.16 eV that the coupling takes from the gap in VASP's r²SCAN on this structure. That is only an estimate, and may be too wide, since VASP's band edges weren't searched for. The least direct gap with it is estimated in the same way. The coupling can't be added in our DFT code, since our PAW files with 4f electrons in the core are only scalar-relativistic.", "The remaining notes are on the crystal's structure and ground state.", "The ground state's band edges weren't searched for again with spin–orbit coupling, so its gap with that may be too wide."]}, "run_times": {"this_property": ["Our DFT code, HSE06 single point with band energies (12 atoms, 3×3×3 k-mesh, bands at 7 k-points): 5.0 min on 32 vCPUs (Intel Xeon)."]}}